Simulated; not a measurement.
{"formula": "Eu3Fe5O12", "space_group": "Ia-3d", "property": "the elastic constants, and the bulk, shear and Young's moduli", "method": {"name": "small strains, starting from the crystal as relaxed in r²SCAN+rVV10", "program": "our DFT code", "run_in": "r²SCAN+rVV10", "as_run": ["Our DFT code strained the relaxed crystal, in r²SCAN+rVV10."], "in_general": "The cell is strained slightly along each independent direction, its atoms are relaxed, and the elastic constants are read from the stresses, in the ground state's own method and magnetic order. The moduli are Hill's means for a dense polycrystal at 0 K. They say how a perfect crystal gives at first, and nothing of when it yields or breaks. Our DFT code, VASP or ABINIT gives the forces and stresses, and our own scripts fit the constants to them. Outside our DFT code they also relax the atoms, and they correct VASP's stress for its cutoff."}, "notes": ["Our DFT code strained the relaxed crystal, in r²SCAN+rVV10."], "structure": {"cell": {"a": 12.436}, "sites": [["Eu", "24c", 0.125, 0, 0.25], ["Fe", "16a", 0, 0, 0], ["Fe", "24d", 0.375, 0, 0.25], ["O", "96h", 0.0286, 0.0544, 0.649]], "relaxed_in": "r²SCAN+rVV10", "starting_structure": "a measured one from the Crystallography Open Database"}, "values": {"bulk_modulus_in_GPa": 158, "shear_modulus_in_GPa": 72, "Young's_modulus_in_GPa": 188}, "notes_on_the_results": {"notes": ["Elastic constants in GPa (atoms relaxed under strains of about 1%): C₁₁ = 261, C₁₂ = 106, C₄₄ = 68.6.", "A polycrystal, by Hill's mean: bulk modulus 158 GPa, shear modulus 72.1 GPa, Young's modulus 188 GPa, Poisson's ratio 0.30."]}, "run_times": {"this_calculation": ["Our DFT code, r²SCAN+rVV10 relaxation in a fixed cell for the elastic constants, 2 runs (80 atoms, 7×7×7 k-mesh, spin-polarised, 5 steps): 86 min to 1.8 h each on 32 vCPUs (AMD EPYC).", "Our DFT code, r²SCAN+rVV10 relaxation in a fixed cell for the elastic constants (80 atoms, 7×7×7 k-mesh, spin-polarised, 3 steps): 13 min on 16 vCPUs (AMD EPYC).", "Together these used 107 vCPU-hours."]}}